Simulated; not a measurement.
{"formula": "SnCN2", "space_group": "P6_3/mmc", "property": "relaxed structure and formation energy", "method": {"name": "r²SCAN", "program": "dft", "known_error": "On compounds other than oxides and halides in our tests, it missed measured formation enthalpies by 0.06 eV per atom and volumes by 1.6% on average. Its competing phases and elements may have used one too. Put on one zero, their energies agreed within 0.13 meV per atom in nine of ten, but about one magnetic run in fifty ended in another state."}, "notes": ["A learned potential took the relaxation's first steps, and DFT finished it. No distortion of lower symmetry was looked for, except any that an order of spins or orbitals brings, so the crystal may be unstable against one.", "The values with spin–orbit coupling rest on a further run, with no atom moved. All the others leave it out.", "The hull is built from a list of measured and predicted phases of these elements, in the same method. Most of those were relaxed by a learned potential and then loosely by DFT, which in a few left the potential's cell as it was."], "caution": "Some of these results are doubtful; see the notes after them.", "structure": {"cell": {"a": 3.895, "c": 10.003}, "sites": [["Sn", "2a", 0, 0, 0], ["C", "2c", "1/3", "2/3", 0.25], ["N", "4f", "1/3", "2/3", 0.127]], "relaxed_in": "r²SCAN", "before_relaxation": {"source": "a calculated one from the Materials Project", "space_group": "P6_3/mmc", "cell": {"a": 3.939, "c": 10.093}, "sites": [["Sn", "2a", 0, 0, 0], ["C", "2c", "1/3", "2/3", 0.25], ["N", "4f", "1/3", "2/3", 0.1271]]}}, "values": {"formation_energy_eV_per_atom": 0.269, "energy_above_hull_meV_per_atom": 277, "cohesive_energy_eV_per_atom": 4.84, "band_gap_eV": 0.0, "states_at_fermi_level_per_eV_per_atom": 0.02, "unenhanced_sommerfeld_coefficient_mJ_per_K2_per_mol_of_atoms": 0.06, "density_g_per_cm3": 4.01, "volume_Å3_per_atom": 16.43, "magnetic_order": "none", "formation_energy_with_spin_orbit_eV_per_atom": 0.277, "band_gap_with_spin_orbit_eV": 0.0, "states_at_fermi_level_with_spin_orbit_per_eV_per_atom": 0.03, "dimensions_of_bonding": 3, "is_polar": false, "nearest_neighbours_Å": {"C–N": 1.23, "Sn–N": 2.58}, "neighbours": {"Sn": "6 N at 2.58 Å [SnN₆ octahedron, angles 82 to 98°]", "C": "2 N at 1.23 Å (180° apart)", "N": "1 C at 1.23 Å and 3 Sn at 2.58 Å"}, "shortest_distances_of_other_pairs_Å": {"Sn–Sn": 3.9}, "lowest_mixture_of_other_formulas": [{"formula": "N2", "space_group": "Pa-3", "share_of_atoms": 0.5, "formation_energy_eV_per_atom": -0.016, "structure_is_from": "the Materials Project"}, {"formula": "C", "share_of_atoms": 0.25}, {"formula": "Sn", "share_of_atoms": 0.25}], "energy_above_that_mixture_meV_per_atom": 277}, "notes_on_the_results": {"notes": ["The states at the Fermi level are averaged over about 0.1 eV. Its bands overlap so little that this average may be what gives it most of them, so they and the Sommerfeld coefficient are only rough.", "Through its 6 N, Sn shares edges with 6 Sn. That count leaves out C.", "The formation energy is relative to grey Sn, graphite and N₂ molecules.", "Another structure of this formula, one from the Materials Project in space group R-3m, lies 19 meV per atom below the crystal. That structure has a formation energy of 0.251 eV per atom and 16.2 Å³ per atom, and is listed with 4 atoms in its primitive cell. On its own mesh of k-points, that structure's gap is 0.8 eV in r²SCAN (a full calculation, which looks between those k-points, may find it up to 1 eV narrower, or closed).", "No moments survive from a start with parallel spins.", "It has no gap, as the valence and conduction bands overlap, by at least 0.08 eV.", "With spin–orbit coupling it has no gap, as the valence and conduction bands overlap by at least 0.09 eV. Without it there is none, as they overlap by at least 0.08 eV. The two overlaps come from different k-points, so a change in them needn't all be the coupling's.", "Its bands, in r²SCAN, touch or overlap only slightly, and that functional can close a real gap."]}, "run_times": {"relaxation_and_ground_state": ["The learned potential PET-MAD, first guess at the structure, which DFT may not use (8 atoms): 14 s on 4 vCPUs (AMD EPYC).", "r²SCAN single point, 3 runs (8 atoms): from 4 s (324 k-points, light settings) to 6 s (324 k-points, spin-polarised, light settings) on 4 vCPUs (AMD EPYC), summing to 15 s.", "r²SCAN relaxation (8 atoms, 400 k-points, 7 steps): 10 s on 4 vCPUs (AMD EPYC).", "r²SCAN relaxation (8 atoms, 845 k-points, 5 steps): 7 s on 16 vCPUs (AMD EPYC).", "r²SCAN single point with band energies, 2 runs (8 atoms, 400 k-points): 7 s (bands at 12 k-points) and 18 s (bands at 156 k-points) on 4 vCPUs (AMD EPYC).", "r²SCAN single point with band energies (8 atoms, 400 k-points, bands at 430 k-points): 8 s on 16 vCPUs (AMD EPYC).", "r²SCAN single point with density of states (8 atoms, 192 k-points, 1,536-point k-mesh for the density of states): 8 s on 4 vCPUs (AMD EPYC).", "r²SCAN+SOC single point with density of states (8 atoms, 192 k-points, 1,536-point k-mesh for the density of states): 13 s on 16 vCPUs (AMD EPYC).", "r²SCAN+SOC single point with band energies (8 atoms, 192 k-points, bands at 11 k-points): 12 s on 4 vCPUs (AMD EPYC).", "Together these used 13 vCPU-minutes."]}}